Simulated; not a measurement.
{"material": "amorphous Si₀.₇P₀.₃O₂.₁₅ on monolayer WSe₂", "family": "amorphous insulators on monolayer channels", "design": {"channel": "WSe2", "host": "Si", "guest": "P", "share": 0.3, "nitrogen": 0}, "what": "band alignment of amorphous Si₀.₇P₀.₃O₂.₁₅ and monolayer WSe₂, as the mean of 3 stacks", "method": "A stack is periodic, with one perfect trigonal prismatic sheet of 12 formula units between the two faces of a film of the insulator. The film was melted and quenched alone by the learned potential PET-MAD, with every mass set to 25 u, and four hydrogens on each face, which extra anions balance (two H₂O in an oxide). Restraints kept it within 21 Å, the anions apart, and each hydrogen on an anion near its face. That potential, with D3's dispersion, laid the sheet on the film and set the stack's height. Then r²SCAN+rVV10 relaxed its atoms for up to about eight steps at Γ, and r²SCAN at one other k-point lined up the sheet and the film's middle by the potentials at their atoms. The insulator's edges are medians over 6 cells of the glass alone, which PET-MAD quenched and r²SCAN relaxed. They are from PBE0 with 1/ε∞ of exact exchange, in one snapshot of PET-MAD's zero-point and 300 K vibrations. The sheet is cut from the 2H crystal, as r²SCAN+rVV10 relaxes that. Its edges are the free sheet's in HSE06, each moved as spin–orbit coupling moves r²SCAN's. The code is our DFT code, but for the crystal, the spin–orbit shifts and the glass's ε∞, which are VASP's. VASP is version 6.6.1, in our patched build r9 for the channel, and its unpatched build for the permittivity. Stacks and cells of the glass are tested by their structures, with limits of our own, and those that fail are left out of the means. A stack fails if its film flew apart in the melt, if its film is polarised, if it holds a molecule of N₂, or if it partly crystallised. A cell of the glass fails for either of the last two reasons, and also counts as partly crystallised if neighbouring cations' bond-order vectors q₆ overlap by over 0.5 on average. One with a bond between two anions is also run in r²SCAN on 2×2×2 k-points, and fails unless it has a gap of at least 0.5 eV there. Any that fail several tests are counted under only one. The method's own check against measurements was made without these tests. A film counts as polarised if its ions' formal charges, such as −2 for O, add up to a dipole of over 15 e Å, or if its potential varies by over 1 eV with depth. That potential is r²SCAN's at the atoms, less the bulk glass's, averaged over each of six layers 3 Å deep, and without the part that the two surfaces share in the median of this design's films. In 1 of the 6 cells of the glass that count, the conduction edge passes over a different number of empty levels in the snapshot than at rest, so its shift with the vibrations is partly a change of level. The optical permittivity is from r²SCAN in VASP.", "check_against_measurements": {"summary": "This method failed its check, against 20 barriers for holes by photoemission on MoS₂ and WS₂ of one or more layers. A change of insulator was 1.31 eV off (root mean square), where 0.5 was allowed and predicting no change gives 1.28. The values were 1.0 eV off, and the worst, one each of TiO₂ and ZnO, 2.5 eV. Three changes of channel on silica were 0.95 eV off, against 0.57. Six conduction edges by internal photoemission were from 0.4 eV too low to 1.4 eV too high. These figures are from before hydrogen was tethered to the anions in the melt. The channel's gap, which the barrier for electrons subtracts, is unchecked, as are the density, the permittivity and the bonds.", "properties": {}}, "caveats": ["A stack has a gap if r²SCAN gives it over 0.3 eV at its one k-point. The others are averaged in, and the mean is unsound if they are the majority.", "By our own rule, a cell is partly crystallised if its cations' strongest Bragg peak is over half a perfect crystal's. Glassy ones have 0.15 to 0.4 of it, and some lie between.", "The hybrid's gaps of these glasses can miss those of real films by about 2 eV either way. Silica's is 9.9 eV against a measured 8.9 (Afanas'ev and Stesmans, 2000).", "The quick quench leaves defects in some films, such as molecules of water, or silicon with under four anions."], "caution": "Some of these results are doubtful; see the notes after them.", "against_photoemission": "This very pair wasn't compared. In the check's SiO₂ on multilayer WSe₂, the insulator's conduction edge over the channel's valence edge is 0.41 eV below one group's measured value. This design may miss by another amount.", "percent_of_stacks_with_a_gap": 100.0, "channel_gap_ev": 1.763, "values": {"electron_barrier_ev": 2.208, "hole_barrier_ev": 5.401, "insulator_gap_ev": 9.372, "density_g_cm3": 2.165, "optical_permittivity": 2.098}, "standard_errors_of_sampling": {"electron_barrier_ev": 0.34, "hole_barrier_ev": 0.331, "insulator_gap_ev": 0.153, "density_g_cm3": 0.057, "optical_permittivity": 0.038}, "standard_deviation_between_stacks_ev": 0.561, "with_the_glass_edges_from": {"r2scan": {"electron_barrier_ev": 0.935, "hole_barrier_ev": 2.754}, "hse06": {"electron_barrier_ev": 1.175, "hole_barrier_ev": 3.622}, "dielectric_dependent_pbe0_at_rest": {"electron_barrier_ev": 2.303, "hole_barrier_ev": 5.678}}, "tests_of_the_structures": {"stacks": {"calculated": 16, "passed": 3, "polarised": 13}, "cells_of_the_glass": {"calculated": 6, "passed": 6}}, "estimate_for_four_sheets": {"how": "No such stack was calculated. Four free sheets' edges are placed by the potentials at their outermost sheet's atoms, in the monolayer's line-up. They are from a 6×6 k-mesh, which can widen the gap by about 0.1 eV.", "electron_barrier_ev": 2.324, "hole_barrier_ev": 5.458, "channel_gap_ev": 1.59}, "definitions": "The barrier for holes is the channel's valence edge less the insulator's, and that for electrons is the insulator's conduction edge less the channel's. By our own rule, the glass's valence edge passes over one filled level for every 20 anions, which in oxides usually puts it 0.2 to 0.7 eV under the highest, and with nitrogen can put it further. Its conduction edge passes over up to as many empty levels that are spread over fewer than ten atoms.", "notes_on_the_results": {"caveats": ["The barriers rest on the dipoles of the film's faces, which the potential and the assumed amount of hydrogen set, and the standard errors leave that out. The potential feels no long-range field, and nothing keeps a film unpolarised. So a stack's barriers are for the film's middle, between faces whose own can differ by up to 1 eV in the stacks that count. An insulator that is grown on a sheet may meet it quite differently, and its screening of the sheet's gap isn't included."]}, "run_times": ["r²SCAN and HSE06 on the channel in our DFT code, 2 runs (3 to 12 atoms): 24 to 45 s each on 16 vCPUs (AMD EPYC, Intel Xeon).", "melt, quench and vibrations of the glass with PET-MAD, 6 runs (107 atoms): 1,689 to 2,292 s each on 4 vCPUs (AMD EPYC).", "r²SCAN relaxation of the glass in our DFT code, 6 runs (107 atoms): 137 to 376 s each on 16 vCPUs (AMD EPYC).", "levels of the glass in our DFT code, once with HSE06 and twice with dielectric-dependent PBE0, 6 runs (107 atoms): 205 to 397 s each on 16 vCPUs (AMD EPYC, Intel Xeon).", "melt and quench of the film with PET-MAD, 16 runs (138 atoms): 915 to 2,946 s each on 4 vCPUs (AMD EPYC, Intel Xeon).", "relaxation of the sheet on the film with PET-MAD and D3, 16 runs (174 atoms): 350 to 771 s each on 4 vCPUs (AMD EPYC).", "r²SCAN+rVV10 relaxation of the stack in our DFT code, 16 runs (174 atoms): 78 to 376 s each on 16 vCPUs (AMD EPYC, Intel Xeon)."]}